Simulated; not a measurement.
{"material": "amorphous SiO₂/largely crystalline HfO₂ with an oxide layer of 75% Ga and 25% Nb", "family": "dipole layers between amorphous silica and largely crystalline hafnia", "design": {"dopant": "Nb", "codopant": "Ga", "share": 75}, "added_cations_1e14_per_cm2": {"Ga": 5.44, "Nb": 1.81}, "method": "Learned potentials made this structure. NEP89 quenched the two films, and PET-MAD relaxed them, and then, with every mass set to 25 u, melted the middle of the stack at 5000 K, held it at 3200 K for 4.5 ps, cooled it to 1400 K in 9 ps and then to 100 K, and relaxed it. r²SCAN at 500 eV (PAW, Γ point, dipole correction) then relaxed it for up to 12 steps, towards 0.12 eV/Å. Atoms tagged 0 stayed where the potentials put them, and those tagged 2 moved as one body. The undoped stacks' and crystalline oxides' values were calculated beforehand in the DFT code, with the same PAW files. A threshold shift is the vacuum step of a blank, which is the same stack with a layer of HfO₂, less this stack's.", "check_against_measurements": "This method missed its check: for six elements, differences between mean shifts were 0.32 V off, where 0.25 was allowed and predicting no change gives 0.44. That supports a large change's direction, and not its size. The other quantities are unchecked. No measured shift was compared for Ga. No measured shift was compared for Nb.", "limits": "There is no silicon channel, gate metal or fixed charge, and the layer was put at the interface by hand. The potentials have no explicit long-range electrostatics. PET-MAD's energies favour large dipoles more than r²SCAN's do, so it probably exaggerates differences between layers. The slab's free faces can set its gap. The melt's height is fixed by an assumed volume for each oxide, which the added thickness mostly repeats.", "note": "This is one small glass. Its step scatters from glass to glass by 0.6 to 1.2 V, depending on the layer, so only the mean of many is a prediction. A state's shares are as the DFT code divides it among the atoms, and another division would give other shares.", "zero_of_the_shifts": "The blank only adds HfO₂ to HfO₂, which should shift nothing, yet its vacuum step lies 0.26 ± 0.05 V from that of the stack with no layer, for an unknown cause. So the zero of these shifts is unsure by about that much, and those from the blank were mostly more negative than the measured ones.", "threshold_shift_of_all_cells_V": {"mean": 0.107, "standard_error": 0.062, "cells": 126, "mean_from_the_stack_with_no_layer": 0.369}, "r2SCAN": {"vacuum_step_hafnia_less_silica_eV": -2.371, "slab_gap_eV": 3.364, "highest_filled_state_shares": {"Si": 0.03, "O": 0.97, "Hf": 0.0, "Ga": 0.0, "Nb": 0.0}, "lowest_empty_state_shares": {"Si": 0.0, "O": 0.35, "Hf": 0.09, "Ga": 0.03, "Nb": 0.53}, "threshold_shift_V": 0.863, "largest_force_left_eV_per_angstrom": 0.075, "dopants": {"Ga": {"effective_coordination_number": 3.9, "oxygen_bond_angstrom": 1.842, "share_of_its_oxygens_on_Si": 0.56, "share_of_its_oxygens_on_Hf": 0.39}, "Nb": {"effective_coordination_number": 4.45, "oxygen_bond_angstrom": 1.915, "share_of_its_oxygens_on_Si": 0.27, "share_of_its_oxygens_on_Hf": 0.82}}, "Si_O_Si_bridges": 41, "oxygens_on_one_Si": 14, "O_O_bonds": 0}, "structure_from_the_learned_potentials": {"cell_angstrom": [10.5, 10.5, 29.0], "elements": "Si O O O O O O Si O Si O O Si O Si Si O O O O O O O Si O Si Si Si O Si O O Si O Si O O O Si Si O O O O O O Si Si O O O O O O Si Si O O O O O Si Si O O O O Si O Si O Si O Hf Hf O Hf Hf Hf O O Hf Hf O O Hf Hf O Hf O O O O O O O Hf O Hf Hf O O O Hf O O O O O O Hf O O Hf O O O Hf O O O Hf O O O Hf O Hf O O O O O O O Hf Hf O Hf Hf O O O O O O O Ga Ga Ga Ga O O Ga Nb O O O Ga O Nb O O O O O", "tags": "0001010101010001011001101010100111000001011010011110001100101100101111101222212122212212112121222111122122112211111112222221122111212121122121111111111111111111111111", "positions_angstrom": [[4.192, 7.309, 6.313], [10.113, 2.678, 6.989], [5.676, 0.878, 5.191], [4.107, 3.898, 13.186], [7.445, 2.252, 6.697], [4.283, 6.661, 12.612], [2.158, 2.069, 6.468], [8.126, 0.408, 12.309], [2.629, 6.923, 6.086], [2.7, 3.423, 12.484], [1.363, 6.406, 8.414], [2.487, 7.17, 10.784], [7.486, 5.762, 8.648], [6.693, 7.176, 8.535], [5.198, 10.013, 6.01], [8.294, 0.326, 9.83], [8.448, 8.192, 6.447], [7.701, 5.16, 10.103], [9.65, 7.095, 18.026], [10.499, 6.681, 6.046], [5.989, 3.708, 5.324], [6.203, 2.793, 14.48], [0.77, 8.792, 9.762], [3.377, 1.341, 7.264], [0.25, 5.821, 15.665], [1.363, 6.176, 6.786], [1.676, 9.502, 14.178], [5.959, 2.256, 6.074], [7.491, 9.568, 16.436], [1.162, 3.162, 7.15], [6.44, 9.789, 7.032], [9.441, 4.765, 12.111], [1.194, 7.24, 9.808], [0.914, 1.292, 10.443], [8.837, 1.728, 7.294], [5.156, 6.067, 5.954], [8.263, 9.516, 8.85], [6.666, 4.734, 7.694], [5.213, 7.354, 9.151], [0.335, 5.576, 12.032], [4.788, 8.552, 5.407], [5.46, 5.333, 14.89], [4.719, 6.004, 9.967], [4.737, 2.256, 7.174], [7.125, 0.589, 10.975], [1.644, 3.34, 8.705], [6.424, 5.077, 6.1], [7.595, 3.145, 13.672], [0.976, 9.892, 12.805], [2.187, 2.465, 13.734], [1.601, 4.582, 12.231], [8.926, 6.031, 7.964], [8.643, 1.626, 8.902], [3.774, 10.405, 6.68], [4.914, 3.776, 14.593], [7.91, 5.127, 11.697], [4.245, 7.67, 7.911], [7.83, 5.786, 5.599], [4.878, 8.325, 10.43], [1.404, 4.589, 6.463], [0.468, 6.734, 13.154], [0.062, 7.073, 14.668], [8.938, 6.659, 6.454], [8.978, 0.225, 6.682], [9.323, 0.017, 11.136], [2.813, 1.052, 8.761], [0.144, 6.311, 10.616], [2.082, 2.131, 9.766], [2.962, 2.746, 11.026], [4.037, 7.024, 11.098], [8.31, 1.77, 13.167], [8.029, 9.513, 7.24], [5.438, 9.983, 18.113], [9.482, 1.474, 23.382], [4.234, 9.308, 22.281], [0.735, 7.868, 23.805], [5.983, 1.472, 23.382], [0.798, 3.091, 18.304], [9.482, 6.724, 23.381], [4.186, 9.649, 20.199], [2.484, 8.191, 21.988], [7.732, 9.31, 22.284], [2.483, 6.72, 23.378], [4.29, 4.319, 20.098], [0.73, 5.428, 23.748], [0.733, 4.057, 22.279], [9.562, 5.75, 19.669], [7.728, 5.43, 23.754], [2.548, 0.515, 19.634], [0.739, 9.608, 20.184], [7.734, 2.622, 23.808], [0.793, 8.45, 15.098], [5.983, 2.943, 21.993], [7.354, 6.474, 12.383], [7.734, 7.872, 23.809], [4.232, 7.869, 23.807], [7.731, 4.06, 22.282], [2.463, 4.329, 18.221], [7.914, 8.236, 18.235], [5.94, 0.529, 19.722], [7.68, 9.576, 19.968], [2.483, 2.94, 21.987], [4.231, 2.619, 23.807], [4.077, 8.344, 18.493], [7.728, 0.181, 23.757], [9.471, 0.221, 21.797], [8.934, 7.279, 14.84], [4.831, 0.237, 15.417], [0.735, 2.619, 23.806], [2.478, 0.216, 21.796], [2.464, 5.729, 19.705], [6.063, 8.043, 14.438], [4.135, 6.894, 20.028], [4.2, 3.251, 18.256], [2.619, 1.868, 17.729], [2.407, 9.643, 18.196], [9.435, 1.924, 18.109], [0.733, 9.307, 22.28], [9.482, 8.195, 21.993], [5.978, 0.22, 21.797], [0.73, 0.178, 23.749], [4.233, 4.058, 22.28], [2.48, 5.466, 21.795], [7.704, 1.599, 19.9], [7.669, 4.281, 19.916], [5.983, 6.721, 23.381], [5.977, 5.469, 21.795], [5.915, 5.9, 19.718], [0.817, 1.604, 19.703], [4.423, 7.752, 16.495], [4.233, 0.178, 23.752], [9.636, 4.451, 18.021], [5.984, 8.194, 21.993], [4.244, 1.726, 19.705], [9.47, 5.47, 21.796], [8.847, 5.331, 16.136], [9.471, 0.439, 19.663], [9.482, 2.945, 21.993], [2.483, 1.471, 23.38], [0.769, 8.339, 18.578], [4.232, 5.427, 23.751], [6.169, 1.937, 17.89], [7.41, 6.655, 16.759], [0.694, 4.307, 20.095], [7.854, 6.802, 19.842], [7.062, 3.897, 12.332], [1.726, 0.279, 15.254], [0.702, 10.094, 11.034], [5.61, 6.313, 16.547], [5.876, 6.544, 13.392], [4.54, 8.958, 15.052], [8.014, 9.713, 13.318], [5.97, 7.576, 18.568], [6.116, 0.368, 16.643], [7.917, 3.034, 18.425], [0.708, 6.894, 20.052], [8.499, 4.119, 14.591], [2.387, 7.124, 18.209], [7.761, 8.713, 14.784], [0.83, 2.901, 16.196], [2.272, 2.013, 15.584], [7.444, 3.934, 16.935], [5.262, 5.047, 17.904], [3.984, 3.233, 15.854], [9.608, 9.588, 18.209], [3.146, 8.938, 13.948]]}, "structure_after_r2SCAN": {"cell_angstrom": [10.5, 10.5, 29.0], "elements": "Si O O O O O O Si O Si O O Si O Si Si O O O O O O O Si O Si Si Si O Si O O Si O Si O O O Si Si O O O O O O Si Si O O O O O O Si Si O O O O O Si Si O O O O Si O Si O Si O Hf Hf O Hf Hf Hf O O Hf Hf O O Hf Hf O Hf O O O O O O O Hf O Hf Hf O O O Hf O O O O O O Hf O O Hf O O O Hf O O O Hf O O O Hf O Hf O O O O O O O Hf Hf O Hf Hf O O O O O O O Ga Ga Ga Ga O O Ga Nb O O O Ga O Nb O O O O O", "tags": "0001010101010001011001101010100111000001011010011110001100101100101111101222212122212212112121222111122122112211111112222221122111212121122121111111111111111111111111", "positions_angstrom": [[4.192, 7.309, 6.313], [10.113, 2.678, 6.989], [5.676, 0.878, 5.191], [3.96, 3.704, 13.12], [7.445, 2.252, 6.697], [4.13, 6.442, 12.514], [2.158, 2.069, 6.468], [7.97, 0.257, 12.238], [2.629, 6.923, 6.086], [2.56, 3.295, 12.41], [1.363, 6.406, 8.414], [2.409, 7.204, 10.753], [7.486, 5.762, 8.648], [6.693, 7.176, 8.535], [5.198, 10.013, 6.01], [8.228, 0.334, 9.799], [8.448, 8.192, 6.447], [7.647, 5.114, 10.084], [9.294, 6.85, 17.8], [10.499, 6.681, 6.046], [5.989, 3.708, 5.324], [6.016, 2.562, 14.375], [0.608, 8.732, 9.739], [3.377, 1.341, 7.264], [0.003, 5.604, 15.57], [1.363, 6.176, 6.786], [1.437, 9.277, 14.076], [5.959, 2.256, 6.074], [7.169, 9.366, 16.262], [1.162, 3.162, 7.15], [6.44, 9.789, 7.032], [9.364, 4.573, 12.027], [1.106, 7.205, 9.797], [0.85, 1.232, 10.386], [8.837, 1.728, 7.294], [5.156, 6.067, 5.954], [8.263, 9.516, 8.85], [6.666, 4.734, 7.694], [5.213, 7.354, 9.151], [0.22, 5.441, 11.959], [4.788, 8.552, 5.407], [5.267, 5.09, 14.791], [4.649, 5.976, 9.881], [4.737, 2.256, 7.174], [7.01, 0.539, 10.898], [1.644, 3.34, 8.705], [6.424, 5.077, 6.1], [7.416, 2.93, 13.587], [0.674, 9.724, 12.76], [1.975, 2.297, 13.592], [1.508, 4.485, 12.167], [8.926, 6.031, 7.964], [8.643, 1.626, 8.902], [3.774, 10.405, 6.68], [4.733, 3.539, 14.52], [7.823, 4.921, 11.661], [4.245, 7.67, 7.911], [7.83, 5.786, 5.599], [4.865, 8.256, 10.476], [1.404, 4.589, 6.463], [0.289, 6.583, 13.1], [-0.147, 6.882, 14.606], [8.938, 6.659, 6.454], [8.978, 0.225, 6.682], [9.221, 0.013, 11.115], [2.813, 1.052, 8.761], [0.082, 6.211, 10.564], [2.024, 2.087, 9.728], [2.91, 2.652, 10.98], [3.949, 6.947, 11.03], [8.162, 1.543, 13.202], [8.029, 9.513, 7.24], [5.031, 9.79, 17.862], [9.109, 1.231, 23.147], [3.862, 9.064, 22.046], [0.363, 7.625, 23.57], [5.61, 1.229, 23.147], [0.452, 2.852, 18.094], [9.109, 6.48, 23.146], [3.824, 9.414, 19.965], [2.111, 7.948, 21.753], [7.359, 9.067, 22.049], [2.111, 6.477, 23.143], [3.928, 4.099, 19.886], [0.357, 5.185, 23.512], [0.36, 3.814, 22.044], [9.21, 5.524, 19.456], [7.355, 5.187, 23.519], [2.21, 0.284, 19.406], [0.372, 9.364, 19.951], [7.362, 2.379, 23.573], [0.595, 8.249, 15.067], [5.611, 2.7, 21.757], [7.259, 6.209, 12.441], [7.362, 7.628, 23.573], [3.86, 7.626, 23.572], [7.359, 3.817, 22.047], [2.117, 4.093, 18.003], [7.566, 8.017, 18.008], [5.59, 0.289, 19.491], [7.306, 9.341, 19.736], [2.111, 2.697, 21.752], [3.858, 2.376, 23.571], [3.709, 8.116, 18.248], [7.356, -0.062, 23.521], [9.098, -0.022, 21.562], [8.731, 7.125, 14.778], [4.577, 0.004, 15.13], [0.363, 2.376, 23.571], [2.106, -0.027, 21.561], [2.107, 5.502, 19.469], [5.837, 7.814, 14.296], [3.766, 6.673, 19.794], [3.863, 3.025, 18.068], [2.305, 1.639, 17.552], [2.043, 9.42, 17.973], [9.081, 1.699, 17.894], [0.361, 9.064, 22.045], [9.109, 7.952, 21.758], [5.606, -0.023, 21.561], [0.357, -0.065, 23.514], [3.86, 3.815, 22.044], [2.107, 5.223, 21.56], [7.348, 1.362, 19.682], [7.308, 4.042, 19.704], [5.611, 6.477, 23.146], [5.604, 5.226, 21.56], [5.557, 5.698, 19.51], [0.464, 1.356, 19.476], [4.081, 7.526, 16.267], [3.861, -0.066, 23.517], [9.308, 4.216, 17.832], [5.612, 7.95, 21.758], [3.912, 1.5, 19.514], [9.098, 5.227, 21.56], [8.573, 5.17, 16.01], [9.118, 0.212, 19.431], [9.11, 2.701, 21.758], [2.111, 1.228, 23.144], [0.414, 8.105, 18.334], [3.86, 5.184, 23.516], [5.84, 1.714, 17.668], [7.08, 6.463, 16.576], [0.34, 4.069, 19.879], [7.499, 6.569, 19.621], [6.97, 3.641, 12.195], [1.544, 0.06, 15.135], [0.574, 10.047, 10.985], [5.289, 6.118, 16.385], [5.702, 6.274, 13.297], [4.288, 8.721, 14.806], [7.781, 9.48, 13.132], [5.612, 7.376, 18.36], [5.786, 0.155, 16.418], [7.559, 2.807, 18.201], [0.354, 6.666, 19.818], [8.288, 3.946, 14.478], [2.028, 6.887, 17.972], [7.517, 8.515, 14.616], [0.502, 2.646, 16.006], [1.99, 1.817, 15.42], [7.109, 3.755, 16.74], [4.915, 4.837, 17.715], [3.75, 2.981, 15.732], [9.255, 9.362, 17.987], [2.872, 8.684, 13.737]]}, "run_times": ["melt and quench of 2 cells with the learned potential PET-MAD, 64 runs (166 atoms): 2,062 to 4,913 s each on 4 vCPUs (AMD EPYC, Intel Xeon).", "r²SCAN relaxation, 128 runs (166 atoms): 105 to 1,262 s each on 16 vCPUs (AMD EPYC, Intel Xeon).", "HSE06 single point, 4 runs (166 atoms): 441 to 734 s each on 16 vCPUs (AMD EPYC)."]}